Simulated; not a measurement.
{"formula": "CsRbPb2As2", "space_group": "P3m1", "property": "band gap", "method": {"name": "HSE06, without phonons or spin–orbit coupling, but for the values that name the coupling", "program": "dft", "known_error": "In our tests on 56 compounds of Tl, Pb or Bi, HSE06 without spin–orbit coupling missed the measured gap by 0.5 eV on average, and was usually too wide."}, "notes": ["HSE06's band edges were sought on its k-mesh, at points where the ground state's bands lie at or near their edges, and where its own levels pointed to a narrower gap. So a place that symmetry doesn't fix is usually taken from those bands, and is only rough.", "The change that spin–orbit coupling makes to the gap is from HSE06 made self-consistent with it.", "In our tests on 16 gaps under 4 eV, HSE06 with the coupling was 0.2 eV narrower than measured on average, and it can be 1 eV narrower in an ionic crystal.", "Coordinates of k are in the reciprocal axes of the conventional cell.", "The remaining notes are on the crystal's structure and ground state.", "The ground state's two gaps alone don't show whether spin–orbit coupling has inverted the bands."], "caution": "Some of these results are doubtful; see the notes after them.", "structure": {"cell": {"a": 4.326, "c": 13.276}, "sites": [["Cs", "1a", 0, 0, 0], ["Rb", "1b", "1/3", "2/3", 0.5009], ["Pb", "1c", "2/3", "1/3", 0.2314], ["Pb", "1c", "2/3", "1/3", 0.7169], ["As", "1a", 0, 0, 0.3319], ["As", "1b", "1/3", "2/3", 0.8171]], "relaxed_in": "r²SCAN+rVV10", "starting_structure": "a calculated one from the Open Quantum Materials Database"}, "values": {"band_gap_eV": 0.69, "gap_type": "indirect", "valence_top_at": "near k = (0.05, 0.05, 0)", "conduction_bottom_at": "Γ", "least_direct_gap_eV": 0.87, "least_direct_gap_at": "near k = (0.03, 0.03, 0)", "band_gap_with_spin_orbit_eV": 0.44, "least_direct_gap_with_spin_orbit_eV": 0.51}, "ground_state": {"method": "r²SCAN+rVV10", "program": "dft", "energy_above_hull_meV_per_atom": 10, "band_gap_eV": 0.6, "band_gap_with_spin_orbit_eV": 0.37, "magnetic_order": "none"}, "notes_on_the_results": {"notes": ["At their nearest, the two edges' k-points lie 0.14 Å⁻¹ apart.", "In so narrow a gap the coupling may have inverted the bands, which this calculation doesn't check."]}, "run_times": {"this_property": ["HSE06 single point with band energies (6 atoms, 98 k-points, bands at 4 k-points): 40 s on 16 vCPUs (AMD EPYC).", "HSE06+SOC single point with band energies (6 atoms, 98 k-points, bands at 4 k-points): 5.8 min on 16 vCPUs (AMD EPYC).", "Together these used 1.7 vCPU-hours."]}}